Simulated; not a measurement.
{"formula": "Cs3K2InCl6", "space_group": "C2/m", "property": "band gap", "method": {"name": "HSE06, without phonons or spin–orbit coupling, but for the values that name the coupling", "program": "dft"}, "notes": ["Coordinates of k are in the reciprocal axes of the conventional cell."], "structure": {"cell": {"a": 20.312, "b": 4.631, "c": 9.363, "beta": 103.51}, "sites": [["Cs", "2a", 0, 0, 0], ["Cs", "4i", 0.336, 0, 0.6631], ["K", "4i", 0.3317, 0, 0.1627], ["In", "2c", 0, 0, 0.5], ["Cl", "4i", 0.1628, 0, 0.6058], ["Cl", "4i", 0.1727, 0, 0.0704], ["Cl", "4i", 0.4906, 0, 0.2614]], "relaxed_in": "r²SCAN+rVV10", "starting_structure": "a calculated one from the Alexandria database"}, "values": {"band_gap_eV": 4.1, "gap_type": "indirect", "valence_top_at": "zone-boundary point k = (0.5, 0.5, −0.5)", "conduction_bottom_at": "zone-boundary point k = (1, 0, −0.5)", "least_direct_gap_eV": 4.29, "least_direct_gap_at": "zone-boundary point k = (1, 0, −0.5)", "band_gap_with_spin_orbit_eV": 4.08}, "ground_state": {"method": "r²SCAN+rVV10", "program": "dft", "energy_above_hull_meV_per_atom": 64, "band_gap_eV": 3.48, "magnetic_order": "none"}, "notes_on_the_results": {"notes": ["The gap with spin–orbit coupling is HSE06's, less the 0.02 eV that the coupling takes from the gap in r²SCAN on this structure."], "on_the_method": {"known_error": "In our tests on ten ionic halides to which it gave 4 to 6 eV, HSE06 was 1.1 to 2.6 eV narrower than the measured band gap."}}, "run_times": {"this_property": ["HSE06 single point with band energies (12 atoms, 15 k-points, bands at 9 k-points): 39 s on 16 vCPUs (Intel Xeon).", "r²SCAN single point, 2 runs (12 atoms): 15 s (24 k-points) and 35 s (96 k-points) on 4 vCPUs (Intel Xeon).", "r²SCAN single point with band energies, 2 runs (12 atoms, 24 k-points): 9 s (bands at 39 k-points) and 15 s (bands at 75 k-points) on 16 vCPUs (Intel Xeon).", "r²SCAN single point with band energies (12 atoms, 24 k-points, bands at 15 k-points): 13 s on 4 vCPUs (Intel Xeon).", "r²SCAN+SOC single point with band energies (12 atoms, 24 k-points, with a search for the band edges over many further k-points): 20 s on 16 vCPUs (Intel Xeon).", "Together these used 26 vCPU-minutes.", "Of these, the runs added for a study of the band edges with spin–orbit coupling (methods run: r²SCAN, r²SCAN+SOC) used 16 vCPU-minutes.", "A calculation may also rest on runs that weren't added for it."]}}